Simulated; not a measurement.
{"formula": "Ni15GaAl4", "space_group": "P4/mmm", "property": "magnetocrystalline anisotropy and orbital moments", "method": {"name": "r²SCAN with spin–orbit coupling, in the projected form, by second variation, summed by tetrahedra, without the spins' canting", "program": "dft", "known_error": "On 20 ferromagnetic metals in our tests, given their measured structures and orders, it had the measured easy direction for 16 and the anisotropy constant within a factor of two for 10, but another order can reverse its sign. r²SCAN has no unique form for spins that can tilt. On 60 random magnets with small cells, in the DFT code but with smearing, older PAW data and coarser k-meshes, the spin–orbit part in its multicollinear form, which we trust less, differed from the projected form's by a median of 21%, and had the other sign for 6."}, "notes": ["The anisotropy is for 0 K, and includes the dipolar energy. We haven't tested the orbital moments against measurements.", "An element's sites are numbered as they come in the structure.", "The remaining notes are on the crystal's structure and ground state.", "r²SCAN can give a metal moments that are too large, or that the real one lacks, and can choose the wrong order."], "caution": "Some of these results are doubtful; see the notes after them.", "structure": {"cell": {"a": 3.53, "c": 17.629}, "sites": [["Ni", "1a", 0, 0, 0], ["Ni", "2e", 0, 0.5, 0.5], ["Ni", "2g", 0, 0, 0.2003], ["Ni", "2g", 0, 0, 0.4002], ["Ni", "4i", 0, 0.5, 0.1006], ["Ni", "4i", 0, 0.5, 0.3003], ["Ga", "1c", 0.5, 0.5, 0], ["Al", "2h", 0.5, 0.5, 0.2004], ["Al", "2h", 0.5, 0.5, 0.4002]], "relaxed_in": "r²SCAN", "starting_structure": "a calculated one from the Alexandria database"}, "values": {"anisotropy_constant_MJ_per_m3": 0.004, "anisotropy_energy_meV_per_magnetic_atom": 0.0004, "easy_axis": "c", "direction_is_clear_of_the_k_point_error": false, "spin_magnetisation_T": 0.24, "orbital_moments_μB": {"spins along c": {"Ni1": 0.019, "Ni2": 0.021, "Ni3": 0.018, "Ni4": 0.018, "Ni5": 0.022, "Ni6": 0.021}, "spins along a": {"Ni1": 0.023, "Ni2": 0.019, "Ni3": 0.021, "Ni4": 0.021, "Ni5": 0.02, "Ni6": 0.02}}}, "ground_state": {"method": "r²SCAN", "program": "dft", "energy_above_hull_meV_per_atom": 0, "magnetic_order": "ferromagnetic"}, "notes_on_the_results": {"notes": ["Spin–orbit coupling is added to the collinear state by second variation. In r²SCAN the spin moments within atomic spheres are Ni1 0.36, Ni2 0.36, Ni3 0.37, Ni4 0.37, Ni5 0.37, Ni6 0.37, Al1 −0.03, Al2 −0.03 μB.", "The easy axis comes out as c. Spins at right angles to it, along a, cost 0.0004 meV per magnetic atom more, so K = 0.0040 MJ/m³, to within about 0.0147 from the k-points and how they are summed. K is too near its error, so which direction is easier isn't settled.", "In meV per magnetic atom, the energy along a less that along c is made of +0.0000 from spin–orbit coupling in second variation with smearing, +0.0004 from removing the smearing and +0.0000 from the dipolar fields between the atoms (without a sample's shape). Half the change in each element's spin–orbit energy is Ni +0.0000, Ga +0.0000, Al +0.0000. That splits what two elements cause together equally between them, and would add up to the first part if second order were exact. The shares leave out what removing the smearing adds, so they are at best a rough guide to which element causes the anisotropy.", "Orbital moments are means over a site's atoms, projected on orthogonalised (Löwdin) atomic orbitals, in second variation, and positive where parallel to the atom's spin.", "The anisotropy field 2|K|/M would be 0.042 T and the hardness 0.29, but no field, magnetic hardness or energy product is given as a value, since K's sign isn't settled.", "The dipolar part is summed over the spin density of the run without spin–orbit coupling. It leaves out each atom's field on itself, taking an atom to be all the points that lie nearest to it.", "In its projected form, r²SCAN sees the spin density only along the direction that is being tested, so a tilt of the spins away from that direction has no exchange field. Symmetry lets the spins cant when they lie along some of these directions. The projected form leaves out the energy of that canting, which can exceed the whole anisotropy, and reverse its sign.", "By the DFT code's own check, second variation's spin–orbit part may be off even in sign, through terms of higher order in the coupling or too coarse a k-mesh.", "The finest k-mesh has 2,904 points. The directions' energies are summed on it by tetrahedra, which have no smearing but converge more slowly with the k-mesh. The density, the spin and orbital moments and the elements' shares have a Gaussian smearing of 0.1 eV. The PAW data and the cutoff, of 528 eV, are the defaults of the DFT code."]}, "run_times": {"this_property": ["r²SCAN single point (20 atoms, 363 k-points, spin-polarised): 37 s on 8 vCPUs (Intel Xeon).", "NumPy and SciPy, dipolar sum over the spin density: 8 s on 8 vCPUs (Intel Xeon).", "r²SCAN single point with force-theorem magnetic anisotropy, continued from the converged state (20 atoms, 363 k-points, 2,904-point k-mesh for the non-self-consistent bands, spin-polarised): 8.8 min on 8 vCPUs (Intel Xeon).", "Together these used 77 vCPU-minutes."]}}